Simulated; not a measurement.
{"formula": "NiMoO4", "space_group": "P2/c", "property": "electronic permittivity and Born charges", "method": {"name": "HSE06 perturbation theory, with the ions held, on the structure from r²SCAN+U (U = 2.4 eV on Ni and 2.7 eV on Mo), in its magnetic order", "program": "dft", "known_error": "In our tests of HSE06 on 15 magnetic insulators, beside four in which it gave no value or didn't finish, the electronic permittivity was typically 6% from the measured one, and no crystal's mean error was much over 10%, except in two compounds of Eu, whose values were 20 and 51% too high."}, "notes": ["The indices and the reflectance, at normal incidence, hold well below the gap and above the vibrations, and the polarisability is by Clausius and Mossotti's relation. A single permittivity is a mean over directions, and the single index and the reflectance follow from the mean electronic permittivity. The principal indices are listed lowest first, and the birefringence is their spread.", "Tensors have x along a and y in the plane of a and b, and a Born tensor is that of the atom at its site's listed position, with a row for each direction of the field. An element's sites are numbered in the structure's order.", "The structure's stability wasn't tested in HSE06.", "The remaining notes are on the crystal's structure and ground state.", "In our tests on oxides of divalent Mn or Ni, the gap in r²SCAN with a U was mostly too narrow, by up to 1.8 eV.", "r²SCAN+U can choose the wrong magnetic order, or give one to a crystal that really has none."], "values": {"electronic_permittivity": 5.53, "refractive_index": 2.35, "principal_refractive_indices": [2.269, 2.325, 2.454], "birefringence": 0.185, "reflectance_below_the_gap": 0.163, "electronic_polarisability_Å3_per_formula_unit": 9.15, "electronic_permittivity_tensor": [[5.41, 0, -0.06], [0, 5.15, 0], [-0.06, 0, 6.02]], "born_charges_e": [{"site": "Ni", "mean": 2.65, "tensor": [[3.18, 0, -0.03], [0, 2.43, 0], [0.03, 0, 2.34]]}, {"site": "Mo", "mean": 6.55, "tensor": [[5.52, 0, -0.23], [0, 6.07, 0], [-0.23, 0, 8.05]]}, {"site": "O1", "mean": -2.22, "tensor": [[-2.56, -1.44, 0.98], [-1.44, -2.27, 0.74], [1.03, 0.56, -1.83]]}, {"site": "O2", "mean": -2.38, "tensor": [[-1.79, -0.32, -0.85], [-0.28, -1.98, 0.8], [-0.93, 0.98, -3.37]]}]}, "structure": {"cell": {"a": 4.603, "b": 5.687, "c": 4.871, "beta": 90.78}, "sites": [["Ni", "2e", 0, 0.161, 0.25], ["Mo", "2f", 0.5, 0.6862, 0.25], ["O", "4g", 0.2425, 0.1219, 0.9055], ["O", "4g", 0.2798, 0.3922, 0.4341]], "relaxed_in": "r²SCAN+U (U = 2.4 eV on Ni and 2.7 eV on Mo)", "starting_structure": "a calculated one from the Materials Project"}, "ground_state": {"method": "r²SCAN+U", "program": "dft", "energy_above_hull_meV_per_atom": 0, "magnetic_order": "antiferromagnetic"}, "run_times": {"this_property": ["HSE06 single point (24 atoms, 18 k-points, spin-polarised): 1.8 min on 16 vCPUs (AMD EPYC).", "HSE06 DFPT permittivity and Born charges with their ground state (24 atoms, 18 k-points, spin-polarised): 13 min on 16 vCPUs (AMD EPYC).", "Together these used 4.0 vCPU-hours."]}}